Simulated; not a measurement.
{"formula": "Sr2CdZnO2S2", "space_group": "P3m1", "property": "phonon spectrum", "method": {"name": "harmonic phonons by finite displacements in r²SCAN", "program": "The DFT code for the forces and phonopy 4.13 for the interpolation, with our own scripts for the force constants and sums", "known_error": "In our tests of r²SCAN on insulators without moments, the highest optical frequency at Γ, without any longitudinal shift, was typically 1.3% from the measured one (91 crystals) and the entropy at 298 K 1.2% (62), with nine in ten within about 6 and 4%, but one soft polar mode was 30% too low."}, "notes": ["The force constants are from frozen waves at 4 distinct wavevectors, on a superlattice that is at least 7 Å across.", "The LO–TO splitting is from Born charges and ε∞ found by perturbation theory with r²SCAN.", "The optical frequencies at Γ are without the shift of the longitudinal modes.", "On a superlattice under 10 Å across the displacements may be off by 5% or more, since it has few of the long waves on which they rest.", "The sums over the modes are given whether or not the crystal survives to each temperature, and leave out anharmonicity and thermal expansion.", "An instability between the calculated wavevectors could be missed, as could a weak one to a uniform strain.", "The Debye temperature is that of a Debye spectrum with the same mean frequency, and can lie far from the usual one, which rests on the sound waves.", "The dispersion's lines are in the reciprocal axes of the conventional cell, and run from Γ up to the wave that doubles the primitive cell. A point with * is interpolated, which is least sure for the lowest branches, and can make a real mode imaginary. At ζ = 0 the longitudinal modes have their shift for that direction. On a superlattice under 10 Å across, a low mode with * can be off by half or more, as one was in our test of HfVGe.", "The remaining notes are on the crystal's structure and ground state.", "The gap in r²SCAN is typically 20 to 30% too narrow, by our tests."], "structure": {"cell": {"a": 3.968, "c": 11.96}, "sites": [["Sr", "1a", 0, 0, 0], ["Sr", "1b", "1/3", "2/3", 0.478], ["Cd", "1c", "2/3", "1/3", 0.7212], ["Zn", "1c", "2/3", "1/3", 0.2207], ["O", "1c", "2/3", "1/3", 0.0636], ["O", "1c", "2/3", "1/3", 0.5436], ["S", "1a", 0, 0, 0.2904], ["S", "1b", "1/3", "2/3", 0.815]], "relaxed_in": "r²SCAN", "starting_structure": "a calculated one from the Open Quantum Materials Database"}, "values": {"has_imaginary_modes": false, "highest_frequency_cm-1": 620, "optical_frequencies_at_gamma_cm-1": [58, 58, 65, 65, 93, 93, 103, 140, 157, 199, 199, 222, 222, 230, 262, 313, 313, 334, 334, 495, 600], "highest_longitudinal_frequency_at_gamma_cm-1": 620, "frequencies_at_zone_boundary_cm-1": {"A": [33, 33, 37, 37, 59, 64, 72, 72, 92, 92, 160, 179, 199, 199, 222, 222, 258, 260, 313, 313, 334, 334, 541, 620], "M": [57, 67, 77, 77, 94, 101, 115, 116, 128, 154, 194, 199, 213, 218, 222, 247, 279, 301, 306, 327, 376, 394, 457, 541], "L": [57, 71, 74, 77, 94, 101, 115, 121, 123, 154, 193, 197, 218, 218, 220, 247, 279, 300, 306, 327, 378, 393, 457, 541]}, "dispersion_cm-1": {"(ζ, 0, 0)": {"ζ = 0": [0, 0, 0, 58, 58, 65, 65, 93, 93, 103, 140, 157, 199, 210, 222, 230, 257, 262, 313, 323, 334, 404, 495, 600], "ζ = 1/8*": [31, 34, 56, 60, 71, 71, 80, 96, 101, 117, 134, 153, 201, 224, 226, 227, 246, 264, 312, 333, 349, 403, 488, 585], "ζ = 1/4*": [50, 60, 66, 68, 85, 88, 97, 104, 124, 142, 150, 162, 208, 217, 222, 235, 262, 281, 310, 330, 371, 400, 473, 560], "ζ = 3/8*": [56, 66, 73, 74, 95, 97, 112, 113, 125, 153, 182, 190, 212, 215, 220, 243, 275, 295, 307, 328, 377, 396, 461, 545], "ζ = 1/2": [57, 67, 77, 77, 94, 101, 115, 116, 128, 154, 194, 199, 213, 218, 222, 247, 279, 301, 306, 327, 376, 394, 457, 541]}, "(ζ, ζ, 0)": {"ζ = 0": [0, 0, 0, 58, 58, 65, 65, 93, 93, 103, 140, 157, 199, 210, 222, 230, 257, 262, 313, 323, 334, 404, 495, 600], "ζ = 1/6*": [60, 65, 66, 79, 88, 94, 104, 117, 122, 143, 155, 168, 211, 217, 220, 242, 264, 283, 313, 333, 372, 396, 468, 554], "ζ = 1/4*": [56, 75, 82, 83, 105, 108, 116, 132, 144, 150, 178, 190, 208, 216, 234, 260, 268, 289, 322, 341, 364, 382, 457, 541], "ζ = 1/3*": [60, 69, 80, 92, 108, 116, 125, 132, 163, 163, 175, 192, 204, 215, 250, 259, 278, 280, 341, 343, 359, 362, 454, 538], "ζ = 1/2": [57, 67, 77, 77, 94, 101, 115, 116, 128, 154, 194, 199, 213, 218, 222, 247, 279, 301, 306, 327, 376, 394, 457, 541]}, "(0, 0, ζ)": {"ζ = 0": [0, 0, 0, 58, 58, 65, 65, 93, 93, 103, 140, 188, 199, 199, 222, 222, 256, 262, 313, 313, 334, 334, 541, 620], "ζ = 1/8*": [9, 9, 16, 55, 55, 67, 67, 93, 93, 98, 143, 187, 199, 199, 222, 222, 256, 262, 313, 313, 334, 334, 541, 620], "ζ = 1/4*": [18, 18, 31, 49, 49, 70, 70, 88, 93, 93, 150, 185, 199, 199, 222, 222, 257, 261, 313, 313, 334, 334, 541, 620], "ζ = 3/8*": [26, 26, 43, 43, 47, 71, 71, 76, 92, 92, 157, 181, 199, 199, 222, 222, 258, 260, 313, 313, 334, 334, 541, 620], "ζ = 1/2": [33, 33, 37, 37, 59, 64, 72, 72, 92, 92, 160, 179, 199, 199, 222, 222, 258, 260, 313, 313, 334, 334, 541, 620]}}, "density_of_states": {"bin_width_cm-1": 40, "percent_of_modes": [1, 14, 18, 11, 6, 13, 8, 7, 6, 7, 0, 3, 1, 3, 1, 0]}, "mean_frequency_cm-1": 215, "mean_frequency_by_element_cm-1": {"Sr": 133, "Cd": 109, "Zn": 148, "O": 375, "S": 225}, "debye_temperature_of_the_mean_frequency_K": 413, "widest_gap_cm-1": 50, "branch_groups": [{"branches": 22, "range_cm-1": [0, 404], "kinetic_energy_percent": {"S": 27, "Sr": 27, "O": 19, "Cd": 13, "Zn": 13}}, {"branches": 2, "range_cm-1": [454, 620], "kinetic_energy_percent": {"O": 90}}], "zero_point_energy_meV_per_atom": 40.1, "vibrational_free_energy_meV_per_atom": {"50 K": 40, "100 K": 36, "200 K": 19, "298 K": -8, "600 K": -132, "1000 K": -354}, "vibrational_entropy_J_per_K_mol_atoms": {"50 K": 3.5, "100 K": 10.4, "200 K": 22.1, "298 K": 30.5, "600 K": 46.9, "1000 K": 59.4}, "isochoric_heat_capacity_J_per_K_mol_atoms": {"50 K": 6.6, "100 K": 13.4, "200 K": 19.9, "298 K": 22.3, "600 K": 24.2, "1000 K": 24.7}, "isochoric_specific_heat_at_298_K_J_per_g_K": 0.397, "mean_on_site_force_constant_N_per_m": {"Sr": 114, "Cd": 121, "Zn": 123, "O": 146, "S": 103}, "rms_displacement_along_one_axis_at_298_K_Å": {"Sr": 0.097, "Cd": 0.111, "Zn": 0.105, "O": 0.098, "S": 0.099}, "rms_displacement_along_one_axis_at_0_K_Å": {"Sr": 0.042, "Cd": 0.043, "Zn": 0.048, "O": 0.059, "S": 0.053}, "rms_displacement_by_axis_at_298_K_Å": {"Sr": {"c": 0.113, "perpendicular to c": 0.088}, "Cd": {"c": 0.1, "perpendicular to c": 0.116}, "Zn": {"c": 0.092, "perpendicular to c": 0.111}, "O": {"c": 0.096, "perpendicular to c": 0.099}, "S": {"c": 0.107, "perpendicular to c": 0.094}}}, "ground_state": {"method": "r²SCAN", "program": "dft", "energy_above_hull_meV_per_atom": 4, "magnetic_order": "none"}, "notes_on_the_results": {"notes": ["The zone's boundary is listed only where a wave doubles the cell. The softest mode there has 35% of its kinetic energy on Cd, 31% on Sr, 15% on Zn and 14% on S, and moves the atoms mostly perpendicular to c."]}, "run_times": {"this_property": ["r²SCAN single point, 17 runs (8 atoms, 192 k-points): 20 to 38 s each on 4 vCPUs (Intel Xeon), summing to 9.3 min.", "r²SCAN single point, 40 runs (16 atoms, 96 k-points): 7 to 31 s each on 16 vCPUs, summing to 11 min.", "r²SCAN DFPT permittivity and Born charges with their ground state (8 atoms, 144 k-points, further k-points of its own for the field's response): 11 s on 16 vCPUs (AMD EPYC).", "phonopy, phonon spectrum and thermal properties from given force constants (8 atoms): 2 s on 4 vCPUs (Intel Xeon).", "phonopy, phonon density of states from given force constants (8 atoms): 1 s on 4 vCPUs (Intel Xeon).", "phonopy, phonon dispersion from given force constants (8 atoms): 1 s on 4 vCPUs (Intel Xeon).", "Together these used 3.7 vCPU-hours."]}}